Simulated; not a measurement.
{"formula": "KHgInCl6", "space_group": "P-31c", "property": "orbital make-up of the electronic states", "method": {"name": "r²SCAN+rVV10, with Löwdin's projections of the states", "program": "our DFT code", "known_error": "In our tests on 61 crystals, our DFT code and VASP agreed within 0.05 eV on a centre and 1 point on a share nine times in ten, but another choice of orbitals often changes a share by 10 to 60% of itself, and typically moves a centre by 0.1 eV, or by 0.3 for an early metal's d and 0.7 for a metal's p."}, "notes": ["Our DFT code projects the states on free atoms' orbitals, made orthogonal by Löwdin's method, and our own script averages over energy, so counts and shares are approximate.", "A shell's centre is the mean energy of the middle 80% of its filled states, over all its element's atoms, and its marks are the means around their 10% and 90% points. Its count includes its share of the bonds, so a formally empty shell has one too.", "Energies are from the valence-band top, and states are counted down to −17 eV. A shell may have gaps between its marks, so its centre is a mean and needn't be a level. Weight in a distant band can pull a mark far out, and the centre too.", "The shares of the highest filled and the lowest empty state are means over any states that are degenerate with them. Those within 0.3 eV can differ, since a flatter band nearby can outweigh that state.", "These states are calculated without spin–orbit coupling, which would split Hg 5d and In 5p.", "The remaining notes are on the crystal's structure and ground state.", "The gap of a halide in r²SCAN+rVV10 is typically 25 to 35% too narrow, by our tests."], "caution": "Some of these results are doubtful; see the notes after them.", "values": {"filled_shells": {"K 3p": {"electrons_per_atom": 6.0, "centre_eV": -11.23, "lower_mark_eV": -11.2, "upper_mark_eV": -11.2}, "Hg 5d": {"electrons_per_atom": 10.0, "centre_eV": -4.9, "lower_mark_eV": -5.2, "upper_mark_eV": -2.8}, "In 5s": {"electrons_per_atom": 0.8, "centre_eV": -6.2, "lower_mark_eV": -14.3, "upper_mark_eV": -4.2}, "In 5p": {"electrons_per_atom": 1.4, "centre_eV": null, "lower_mark_eV": null, "upper_mark_eV": -2.2}, "Cl 3p": {"electrons_per_atom": 5.5, "centre_eV": -1.44, "lower_mark_eV": -3.6, "upper_mark_eV": -0.3}}, "shares_within_0.3_eV_of_the_valence_band_top_percent": {"Cl 3p": 87, "Hg 5d": 12, "the rest": 1}, "shares_within_0.3_eV_of_the_conduction_band_bottom_percent": {"Cl 3p": 27, "In 5s": 8, "the rest": 65}, "shares_of_the_highest_filled_state_percent": {"Cl 3p": 87, "Hg 5d": 13, "the rest": 1}, "shares_of_the_lowest_empty_state_percent": {"Cl 3p": 22, "In 5s": 10, "the rest": 67}}, "structure": {"cell": {"a": 6.745, "c": 13.17}, "sites": [["K", "2b", 0, 0, 0], ["Hg", "2c", "1/3", "2/3", 0.25], ["In", "2d", "2/3", "1/3", 0.25], ["Cl", "12i", 0.0162, 0.377, 0.6376]], "relaxed_in": "r²SCAN+rVV10", "starting_structure": "a calculated one from the Alexandria database"}, "ground_state": {"method": "r²SCAN+rVV10", "program": "our DFT code", "energy_above_hull_meV_per_atom": 16, "magnetic_order": "none"}, "notes_on_the_results": {"notes": ["Part of In 5p lies far down, among the s bands, which pull its lower mark down to −14.0 eV, and can pull its centre too, which comes out at −7.32 eV, so neither is given as a value.", "The highest energy at which K 3p holds most of the states is −11.20 eV, and the next band begins 5.90 eV above that.", "The rest of the states lies in shells that aren't named, such as most elements' outer s, or in no orbital, as between the atoms. At the conduction-band bottom it is so large that the named shells are a poor description. Most metals' empty p shells aren't projected on, so their neighbours' counts and shares take in part of that weight."]}, "run_times": {"this_property": ["Our DFT code, r²SCAN+rVV10 single point with density of states (18 atoms, 75 k-points, 500-point k-mesh for the density of states): 39 s on 16 vCPUs (Intel Xeon)."]}}